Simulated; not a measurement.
{"formula": "C10H12S4", "space_group": "P-1", "property": "lattice thermal conductivity", "of": {"temperature_K": 600}, "method": {"name": "the phonons' Boltzmann equation with three-phonon, four-phonon and isotope scattering, and wave-like tunnelling between branches, on forces from r²SCAN+rVV10", "program": "The DFT code, phono3py 4.13 and FourPhonon 1.3, with our own scripts for the force constants", "known_error": "In our tests near 300 K, some in PBEsol, crystals that were too anharmonic for this method or had imaginary modes came out at 0.3 to 4 times the measured value."}, "notes": ["An element's sites are numbered in the order in which the structure lists them.", "Wavevectors q are in the reciprocal axes of the conventional cell."], "caution": "Some of these results are doubtful; see the notes after them.", "values": {"conductivity_W_per_m_K": null}, "structure": {"cell": {"a": 5.945, "b": 6.604, "c": 7.619, "alpha": 106.43, "beta": 102.83, "gamma": 97.73}, "sites": [["C", "2i", 0.0064, 0.0695, 0.2575], ["C", "2i", 0.0444, 0.1428, 0.7671], ["C", "2i", 0.1569, 0.7988, 0.8098], ["C", "2i", 0.2726, 0.2984, 0.8735], ["C", "2i", 0.3935, 0.9908, 0.4401], ["H", "2i", 0.1126, 0.749, 0.9255], ["H", "2i", 0.1489, 0.6537, 0.6935], ["H", "2i", 0.2541, 0.4189, 0.9992], ["H", "2i", 0.3385, 0.8901, 0.8604], ["H", "2i", 0.3345, 0.3847, 0.7844], ["H", "2i", 0.4085, 0.2158, 0.9213], ["S", "2i", 0.1862, 0.7462, 0.3299], ["S", "2i", 0.2972, 0.2095, 0.3818]], "relaxed_in": "r²SCAN+rVV10", "starting_structure": "a measured one from the Crystallography Open Database"}, "ground_state": {"method": "r²SCAN+rVV10", "program": "dft", "energy_above_hull_meV_per_atom": 149, "magnetic_order": "none"}, "notes_on_the_results": {"notes": ["The conductivity isn't settled, since at 600 K the calculated widths of its phonons are on average 75.2% of their frequencies, counting none as over 100%, and we trust this perturbation theory only up to 8%. Without four-phonon scattering, whose calculated rates are unsure once they are so high, the mean width would be 19.7%. The fitted force constants give no imaginary phonon.", "Much of the heat would pass by tunnelling between modes, which this method overestimates in a crystal of weakly bound layers, chains or molecules. The solution itself came to 3.18 W/(m K), as a mean over directions. That and the figures below may be far off, and count as no values. In our tests, crystals that were too anharmonic mostly came out at 0.4 to 0.9 times their measured conductivities, but CuI at 4 times. The force constants were fitted to the forces in 142 randomly displaced supercells, with Born charges found by perturbation theory with r²SCAN.", "By direction, the solution came to 2.71 W/(m K) along a, 3.95 along b and 2.90 along c, and its principal values are 2.64, 2.85 and 4.05. The lowest lies 21° from the normal to b and c. The lowest isn't settled, since much of it is tunnelling between modes, which this method overestimates across weakly bound layers or chains. The middle principal value, 2.85, may be too high, since 100% of it is tunnelling between modes, which this method overestimates across weakly bound chains or molecules.", "The heat capacity is 2.50 MJ/(m³ K). In displacements as large as classical thermal motion's, the cubic forces are 19% of the harmonic ones. The strongest bonds set that figure, which says little of a loosely held atom. Over all the modes, most of which carry little heat, the phonons' widths are on average 75.2% of their frequencies, and would be 19.7% without four-phonon scattering. Four-phonon collisions make 79% of the scattering of those that carry the heat.", "Half of the heat is carried by phonons below 33 cm⁻¹, and nine tenths below 492, in a spectrum that reaches 3136 and whose widest gap runs from 1657 to 3000. Half is carried by free paths of over 0.15 nm, in modes that hold 0.48% of the heat capacity. Half is carried by phonons that are faster than 2.4 km/s, and half by those that live longer than 0.16 ps. These medians follow whichever modes still carry the heat, so more scattering can raise them.", "By frequency, in steps of 100 cm⁻¹ from zero, the shares of the heat are 73, 0, 3, 1, 15 and 6%, with 2% above 600. By branch, counted from the lowest at each wavevector, the first 6 carry 35, 19, 17, 2, 1 and 0%, and the other 72 together 27%.", "These are the 8 modes with the largest shares of the heat on this mesh of 245 wavevectors, each with its number of equivalent wavevectors, its frequency, speed and lifetime, and their joint share: branch 3 at q = (0, 0, 1/5), ×2, 33 cm⁻¹, 3.2 km/s, 0.30 ps, 12.4%; branch 1 at q = (0, 1/7, 0), ×2, 10 cm⁻¹, 2.7 km/s, 0.45 ps, 10.5%; branch 1 at q = (0, 0, 1/5), ×2, 18 cm⁻¹, 2.4 km/s, 0.32 ps, 7.2%; branch 1 at q = (1/7, 1/7, 0), ×2, 18 cm⁻¹, 1.6 km/s, 0.71 ps, 5.5%; branch 2 at q = (0, 1/7, 0), ×2, 22 cm⁻¹, 2.8 km/s, 0.16 ps, 3.9%; branch 2 at q = (1/7, −1/7, 0), ×2, 28 cm⁻¹, 2.9 km/s, 0.09 ps, 2.7%; branch 1 at q = (1/7, −1/7, 0), ×2, 21 cm⁻¹, 3.0 km/s, 0.08 ps, 2.3%; branch 3 at q = (0, 1/7, 0), ×2, 31 cm⁻¹, 3.8 km/s, 0.03 ps, 1.7%. The modes nearest Γ also stand for the longer waves that the mesh misses, so their shares, and those of the lowest frequencies, depend on the mesh. The four-phonon rates are sampled at random, so the lifetime and share of a mode that is scattered mostly that way can be far off.", "It would be 7% higher without four-phonon scattering, the same with one isotope of each element, and the same by relaxation times. Tunnelling between modes gives 100% of it, or 3.2 W/(m K), which is left out of the shares of the heat above. In grains of 100 nm, whose walls scatter every phonon, it is 3.18 W/(m K), or 100% as much. That includes 3.2 W/(m K) of tunnelling, which was calculated again with the walls' scattering added to the modes' widths. Of the heat in those grains, tunnelling aside, half is carried below 33 cm⁻¹ and nine tenths below 492, and the lowest three branches carry 70%. Tunnelling isn't calculated again for the mean values without four-phonon scattering and with one isotope of each element, but is held at 3.2 W/(m K).", "By the fitted force constants, the lowest optical mode at Γ is 52 cm⁻¹, with 61% of its kinetic energy on S (45% on S2 and 16% on S1) and 30% on C (12% on C4 and 11% on C3); and the lowest mode of the waves that double the cell, at q = (1/2, 0, 0), is 26 cm⁻¹, moving the atoms mostly along b, with 48% of its kinetic energy on S (25% on S2 and 23% on S1) and 47% on C (10% on C4). Under 40 cm⁻¹ the fit can be off by tens of cm⁻¹, and can hide a weak instability. A mode can be low because its atoms are heavy, so these shares needn't show which atom is held most loosely.", "At 600 K its phonons are strongly damped. Heat then also shifts their frequencies, which is left out, and can change the value by a third or more. The widths and the four-phonon share may be too high, and the conductivity too low, since the crystal has stiff bonds, with phonons up to 3136 cm⁻¹, and where such bonds swing, as in a molecular ion, this method can overstate four-phonon scattering. Hydrogen's zero-point motion is large, and its effect on the force constants is left out. In our test, r²SCAN gave LiH 1.5 times its measured conductivity, and NaH 3 times a pressed pellet's.", "In its harmonic spectrum, by frozen waves, a mode at Γ or on the zone's boundary is too soft, beside the calculation's noise, to be sure of its frequency or that it's real.", "The remaining notes are on the crystal's structure and ground state.", "Its volume ends 5% smaller than in the measured structure from which it began. The calculation leaves out thermal and zero-point expansion.", "In our tests on crystals of molecules, so narrow a gap in r²SCAN+rVV10 was typically 25 to 40% narrower than HSE06's, which may itself be too narrow."]}, "run_times": {"this_property": ["Drawing of randomly displaced supercells: 8 s on 4 vCPUs (Intel Xeon).", "r²SCAN+rVV10 single point, 146 runs: from 5 s (78 atoms, 2×2×2 k-mesh) to 25 s (130 atoms, 9 k-points) on 16 vCPUs, summing to 25 min.", "r²SCAN DFPT permittivity and Born charges with their ground state (26 atoms, 60 k-points, further k-points of its own for the field's response): 15 s on 16 vCPUs (Intel Xeon).", "phono3py and FourPhonon, phonon Boltzmann transport with three-phonon scattering and randomly sampled four-phonon processes, after a fit of force constants to given forces (26 atoms, 245 three-phonon q-points): 26 min on 16 vCPUs (AMD EPYC).", "Together these used 14 vCPU-hours."]}}